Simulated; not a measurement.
{"formula": "La2GeSe", "space_group": "C2/c", "property": "electric field gradients and quadrupole couplings", "method": {"name": "r²SCAN+rVV10", "program": "dft", "known_error": "In our tests on 74 crystals, 83 quadrupole couplings of various elements lay typically 10% from the measured ones, and within 25% four times in five, though small ones can be far off."}, "notes": ["The gradients are for atoms at rest. Vzz is the tensor's principal value of largest size. A coupling is the size of eQVzz/h, for the isotope's tabulated quadrupole moment Q (Stone, IAEA, INDC(NDS)-0833, 2021). A site's number counts its element's sites in the structure's order."], "caution": "Some of these results are doubtful; see the notes after them.", "values": {"sites": {"La1": {"Vzz_1e21_V_per_m2": 0.59, "asymmetry": 0.58, "Vzz_axis": "at 37° to its shortest bond (to Ge)", "isotope": "139La", "quadrupole_coupling_size_MHz": 2.92, "highest_NQR_line_MHz": 0.603}, "La2": {"Vzz_1e21_V_per_m2": -7.97, "asymmetry": 0.92, "Vzz_axis": "towards a neighbouring Ge", "isotope": "139La", "quadrupole_coupling_size_MHz": 39.7, "highest_NQR_line_MHz": 7.74}, "Ge1": {"Vzz_1e21_V_per_m2": -1.53, "asymmetry": 0.05, "isotope": "73Ge", "quadrupole_coupling_size_MHz": 7.26, "highest_NQR_line_MHz": 1.21}, "Ge2": {"Vzz_1e21_V_per_m2": -1.42, "asymmetry": 0.11, "isotope": "73Ge", "quadrupole_coupling_size_MHz": 6.74, "highest_NQR_line_MHz": 1.12}, "Se1": {"Vzz_1e21_V_per_m2": 1.9, "asymmetry": 0.92}, "Se2": {"Vzz_1e21_V_per_m2": 1.06, "asymmetry": 1.0}}}, "structure": {"cell": {"a": 8.748, "b": 17.451, "c": 7.578, "beta": 125.03}, "sites": [["La", "8f", 0.2401, 0.0627, 0.2435], ["La", "8f", 0.2469, 0.1877, 0.7438], ["Ge", "4e", 0, 0.1895, 0.25], ["Ge", "4e", 0, 0.9353, 0.25], ["Se", "4e", 0, 0.4391, 0.25], ["Se", "4e", 0, 0.6858, 0.25]], "relaxed_in": "r²SCAN+rVV10", "starting_structure": "a calculated one from the Alexandria database"}, "ground_state": {"method": "r²SCAN+rVV10", "program": "dft", "energy_above_hull_meV_per_atom": 1, "magnetic_order": "none"}, "notes_on_the_results": {"notes": ["At La1, a coarser mesh of k-points changes the gradient by 12%.", "At Ge1, Ge2, Se1 and Se2, a coarser mesh of k-points may change the gradient by up to a quarter, or by 0.04 × 10²¹ V/m² where it is small.", "Where the asymmetry is near 1, Vzz's sign and axis say little.", "The remaining notes are on the crystal's structure and ground state.", "The ground state's bands, in r²SCAN+rVV10, touch or overlap only slightly, and that functional can close a real gap."]}, "run_times": {"this_property": ["r²SCAN+rVV10 single point with electric field gradients, 2 runs (16 atoms): 43 s (180 k-points) and 56 s (420 k-points) on 16 vCPUs (Intel Xeon)."]}}